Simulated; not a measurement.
{"formula": "NiIrPt6", "space_group": "I4/mmm", "property": "magnetic ground state among collinear orders", "method": {"name": "r²SCAN", "program": "dft", "known_error": "On metals of V to Ni other than oxides and halides in our tests, it told rightly whether a magnet has a net moment or is an antiferromagnet in 82 of 96, made strong magnets' net moments 14% too large on average, and gave moments to 13 of 22 that have no magnetic order. Its competing phases and elements may have used any of our builds. Put on one zero, their energies agreed within 0.13 meV per atom in nine of ten, but about one magnetic run in fifty ended in another state."}, "notes": ["The moments are spins alone, and a site's is that within a sphere whose radius is about 0.4 of its atom's shortest bond.", "A label such as Pt1 counts that element's sites, in the structure's order.", "The values with spin–orbit coupling rest on a further run, with no atom moved and the spins started along c. All the others leave it out.", "Moments that are too large can reverse the polarisation's sign, as they do in iron.", "In our tests r²SCAN made most magnetic metals' net moments too large, a few by over half. A weak moment can be several times too large, and even a large one may not be real."], "caution": "Some of these results are doubtful; see the notes after them.", "values": {"magnetic_order": "ferromagnetic", "kind_of_order_is_decided_in_this_method": true, "net_moment_μB_per_formula_unit": 2.27, "magnetisation_T": 0.22, "site_moments_μB": {"Ni": 1.13, "Ir": 0.37, "Pt1": 0.13, "Pt2": 0.15}, "spin_polarisation_at_fermi_level_percent": -33, "with_spin_orbit": {"sizes_of_spin_moments_μB": {"Ni": 1.07, "Ir": 0.39, "Pt": 0.15}, "net_spin_moment_μB_per_formula_unit": 2.25}, "without_it_on_the_same_k_points": {"sizes_of_spin_moments_μB": {"Ni": 1.16, "Ir": 0.39, "Pt": 0.17}, "net_spin_moment_μB_per_formula_unit": 2.5}, "list_of_orders": [{"order": "parallel spins", "energy_meV_per_magnetic_atom": 0}, {"order": "spins opposed in all of the Ni–Ni pairs at 3.87 Å and half at 8.31 Å", "energy_meV_per_magnetic_atom": 12.9}, {"order": "spins opposed in none of the Ni–Ni pairs at 3.87 Å and half at 8.31 Å", "energy_meV_per_magnetic_atom": 19.5}, {"order": "spins opposed in none of the Ni–Ni pairs at 3.87 Å and all at 8.31 Å", "energy_meV_per_magnetic_atom": 34}]}, "structure": {"cell": {"a": 3.867, "c": 15.699}, "sites": [["Ni", "2a", 0, 0, 0], ["Ir", "2b", 0, 0, 0.5], ["Pt", "4e", 0, 0, 0.2517], ["Pt", "8g", 0, 0.5, 0.1185]], "relaxed_in": "r²SCAN", "starting_structure": "a calculated one from the Alexandria database"}, "ground_state": {"method": "r²SCAN", "program": "dft", "energy_above_hull_meV_per_atom": 34}, "notes_on_the_results": {"notes": ["By their coarse meshes of k-points, the list's energies can be several meV off.", "The polarisation is averaged over about 0.1 eV, and is negative since it favours the minority spin.", "This is the lowest state found from seven collinear starts. The list's distances and energies, per Ni, are from rougher runs with fewer k-points, on the structure relaxed from parallel spins. With the two compared states relaxed and with the full k-points, the best other state lies 6.7 meV per Ni higher. The list leaves out further states, from +40 up."]}}